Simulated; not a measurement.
{"formula": "CuNb2O6", "space_group": "C2", "property": "orbital make-up of the electronic states", "method": {"name": "r²SCAN+U (U = 3 eV on Cu), with Löwdin's projections of the states", "program": "our DFT code", "known_error": "In our tests on eleven compounds of Cr to Ni, VASP's U, which acts on other orbitals than our DFT code's, gave the d states 1 to 9 points more of the valence edge, in one made the lowest empty state another band's, and moved the d states' centre up by up to 0.4 eV and the anion's p down by up to 0.6 in the five where those were compared, while another choice of orbitals often changes a share by 10 to 60% of itself."}, "notes": ["Our DFT code projects the states on free atoms' orbitals, made orthogonal by Löwdin's method, and our own script averages over energy, so counts and shares are approximate.", "A shell's centre is the mean energy of the middle 80% of its filled states, over all its element's atoms, and its marks are the means around their 10% and 90% points. Its count includes its share of the bonds, so a formally empty shell has one too.", "What a shell has below the lowest energy that is counted, as in the 2s bands of N, O and F, is left out, so its count can be short.", "Energies are from the valence-band top, and states are counted down to −12 eV. A shell may have gaps between its marks, so its centre is a mean and needn't be a level. Weight in a distant band can pull a mark far out, and the centre too.", "The U lowers the filled states of the shell that it acts on and raises the empty ones, so these figures depend on its size.", "The shares of the highest filled and the lowest empty state are means over any states that are degenerate with them. Those within 0.3 eV can differ, since a flatter band nearby can outweigh that state.", "The rest of the states lies in shells that aren't named, such as most elements' outer s, or in no orbital, as between the atoms. Most metals' empty p shells aren't projected on, so their neighbours' counts and shares take in part of that weight.", "The remaining notes are on the crystal's structure and ground state.", "In our tests on ten oxides and oxychlorides of divalent Cu, the gap in r²SCAN with a U missed measured ones by 0.4 eV on average, and was from 1.0 too narrow to 0.4 too wide.", "r²SCAN+U can choose the wrong magnetic order, or give one to a crystal that really has none.", "With a U, an order of the d orbitals can distort a crystal far more than it really does."], "caution": "The crystal's structure or ground state is in some doubt; see the notes after the results.", "values": {"filled_shells": {"Cu 3d": {"electrons_per_atom": 9.1, "centre_eV": -3.63, "lower_mark_eV": -5.7, "upper_mark_eV": -1.2}, "Nb 4d": {"electrons_per_atom": 2.5, "centre_eV": -4.24, "lower_mark_eV": -5.9, "upper_mark_eV": -1.8}, "O 2p": {"electrons_per_atom": 4.9, "centre_eV": -3.04, "lower_mark_eV": -5.5, "upper_mark_eV": -1.0}}, "shares_within_0.3_eV_of_the_valence_band_top_percent": {"O 2p": 55, "Cu 3d": 36, "Nb 4d": 5, "the rest": 3}, "shares_within_0.3_eV_of_the_conduction_band_bottom_percent": {"Cu 3d": 63, "O 2p": 19, "Nb 4d": 14, "the rest": 5}, "shares_of_the_highest_filled_state_percent": {"O 2p": 57, "Cu 3d": 35, "Nb 4d": 5, "the rest": 3}, "shares_of_the_lowest_empty_state_percent": {"Cu 3d": 63, "Nb 4d": 19, "O 2p": 13, "the rest": 5}, "other_spins_edge_below_the_valence_band_top_eV": 0.31, "other_spins_edge_above_the_conduction_band_bottom_eV": 1.03, "top_and_bottom_have_opposite_spins": false}, "structure": {"cell": {"a": 14.821, "b": 8.809, "c": 4.59, "beta": 90.54}, "sites": [["Cu", "2a", 0, 0, 0], ["Cu", "4c", 0.1664, 0.4948, 0.5081], ["Nb", "2a", 0, 0.3683, 0], ["Nb", "2b", 0, 0.7015, 0.5], ["Nb", "4c", 0.1487, 0.1454, 0.5066], ["Nb", "4c", 0.1838, 0.8139, 0.9988], ["O", "4c", 0.0553, 0.5048, 0.2674], ["O", "4c", 0.056, 0.177, 0.2425], ["O", "4c", 0.061, 0.8275, 0.2459], ["O", "4c", 0.1038, 0.3195, 0.7524], ["O", "4c", 0.1095, 0.6779, 0.7533], ["O", "4c", 0.1108, 0.9949, 0.7761], ["O", "4c", 0.219, 0.9939, 0.2731], ["O", "4c", 0.221, 0.3178, 0.2593], ["O", "4c", 0.2301, 0.6712, 0.2591]], "relaxed_in": "r²SCAN+U (U = 3 eV on Cu)", "starting_structure": "a calculated one from the Alexandria database"}, "ground_state": {"method": "r²SCAN+U", "program": "our DFT code", "energy_above_hull_meV_per_atom": 32, "magnetic_order": "ferromagnetic", "kind_of_order_is_decided_in_this_method": false}, "notes_on_the_results": {"notes": ["The remaining notes are on the crystal's structure and ground state.", "The crystal's relaxation began in space group P321 with 27 atoms in the primitive cell, and didn't keep that symmetry.", "The crystal lies 32 meV per atom above another structure of this formula, a measured one (COD 1006090) in space group P2_1/c.", "The magnetic order is undecided, since the lowest states are too close to rank with confidence.", "The gap depends on the order: in r²SCAN+U and on the same k-points, another state, with opposed spins and no net moment, has a gap that is 0.09 eV wider.", "The electrons with a U may settle in several states, and this is the lowest that a search found in this cell."]}, "run_times": {"this_property": ["Our DFT code, r²SCAN+U single point with density of states (27 atoms, 96 k-points, 768-point k-mesh for the density of states, spin-polarised): 5.4 min on 16 vCPUs (AMD EPYC)."]}}